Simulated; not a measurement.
{"material": "amorphous SiO₂/largely crystalline HfO₂ with an oxide layer of 75% Sr and 25% V", "family": "dipole layers between amorphous silica and largely crystalline hafnia", "design": {"dopant": "V", "codopant": "Sr", "share": 75}, "added_cations_1e14_per_cm2": {"Sr": 5.44, "V": 1.81}, "method": "Learned potentials made this structure. NEP89 quenched the two films, and PET-MAD relaxed them, and then, with every mass set to 25 u, melted the middle of the stack at 5000 K, held it at 3200 K for 4.5 ps, cooled it to 1400 K in 9 ps and then to 100 K, and relaxed it. r²SCAN at 500 eV (PAW, Γ point, dipole correction) then relaxed it for up to 12 steps, towards 0.12 eV/Å. Atoms tagged 0 stayed where the potentials put them, and those tagged 2 moved as one body. The undoped stacks' and crystalline oxides' values were calculated beforehand in the DFT code, with the same PAW files. A threshold shift is the vacuum step of a blank, which is the same stack with a layer of HfO₂, less this stack's.", "check_against_measurements": "This method missed its check: for six elements, differences between mean shifts were 0.32 V off, where 0.25 was allowed and predicting no change gives 0.44. That supports a large change's direction, and not its size. The other quantities are unchecked. Measured with Sr alone, in other stacks: the most negative of five caps of unknown dose (Kirsch et al., Applied Physics Letters, 2008), whose shifts were 0.25 to 0.6 V in size (Sivasubramani et al., VLSI Symposium 2007). No measured shift was compared for V.", "limits": "There is no silicon channel, gate metal or fixed charge, and the layer was put at the interface by hand. The potentials have no explicit long-range electrostatics. PET-MAD's energies favour large dipoles more than r²SCAN's do, so it probably exaggerates differences between layers. The slab's free faces can set its gap. The melt's height is fixed by an assumed volume for each oxide, which the added thickness mostly repeats.", "note": "This is one small glass. Its step scatters from glass to glass by 0.6 to 1.2 V, depending on the layer, so only the mean of many is a prediction. A state's shares are as the DFT code divides it among the atoms, and another division would give other shares.", "zero_of_the_shifts": "The blank only adds HfO₂ to HfO₂, which should shift nothing, yet its vacuum step lies 0.26 ± 0.05 V from that of the stack with no layer, for an unknown cause. So the zero of these shifts is unsure by about that much, and those from the blank were mostly more negative than the measured ones.", "threshold_shift_of_all_cells_V": {"mean": -0.966, "standard_error": 0.083, "cells": 128, "mean_from_the_stack_with_no_layer": -0.702}, "r2SCAN": {"vacuum_step_hafnia_less_silica_eV": -0.286, "slab_gap_eV": 3.456, "highest_filled_state_shares": {"O": 0.95, "Si": 0.0, "Hf": 0.05, "Sr": 0.0, "V": 0.0}, "lowest_empty_state_shares": {"O": 0.29, "Si": 0.0, "Hf": 0.02, "Sr": 0.02, "V": 0.68}, "threshold_shift_V": -1.284, "largest_force_left_eV_per_angstrom": 0.09, "dopants": {"Sr": {"effective_coordination_number": 4.83, "oxygen_bond_angstrom": 2.512, "share_of_its_oxygens_on_Si": 0.65, "share_of_its_oxygens_on_Hf": 0.26}, "V": {"effective_coordination_number": 3.8, "oxygen_bond_angstrom": 1.702, "share_of_its_oxygens_on_Si": 0.0, "share_of_its_oxygens_on_Hf": 0.5}}, "Si_O_Si_bridges": 43, "oxygens_on_one_Si": 10, "O_O_bonds": 0}, "structure_from_the_learned_potentials": {"cell_angstrom": [10.5, 10.5, 29.0], "elements": "O Si Si O O Si Si O O Si O O O O O O Si Si O O O O O Si O O O O O Si O O Si Si Si O O O O O Si O Si O O Si O Si O O O O O O Si Si Si O Si O Si O O O O O Si Si Si O O O O O O O Hf O O Hf Hf O Hf O Hf O O Hf O O O Hf O O Hf O Hf O O Hf O O O O Hf O O O Hf Hf O O O Hf O Hf O Hf O O O Hf O Hf O Hf O O O Hf O O Hf O O Hf O Hf O O O Hf O O O Sr O O Sr V O Sr O O V Sr Sr O Sr O O O O", "tags": "0111011010010010000011001111000001011000110100110100011000110100110110001221211212112121121222211112112222122112222121112112211212111221221121221111111111111111111", "positions_angstrom": [[3.617, 1.126, 7.18], [0.702, 6.88, 12.355], [9.032, 1.391, 11.75], [7.57, 0.121, 9.804], [2.63, 7.328, 5.354], [6.909, 5.568, 11.646], [3.211, 1.536, 11.264], [6.095, 4.151, 5.591], [7.258, 6.073, 13.089], [1.507, 3.139, 5.977], [9.418, 0.23, 5.808], [1.946, 8.476, 9.68], [2.141, 4.634, 5.738], [0.182, 6.115, 5.8], [6.261, 2.679, 9.81], [10.441, 2.784, 5.644], [6.279, 2.517, 5.781], [1.749, 6.162, 6.13], [7.219, 9.412, 6.659], [8.988, 1.961, 7.731], [2.775, 10.421, 11.532], [10.105, 2.104, 12.642], [2.459, 2.173, 5.08], [8.832, 9.543, 6.76], [5.873, 6.412, 10.66], [4.822, 1.644, 11.717], [8.51, 8.114, 10.239], [1.963, 8.033, 12.161], [9.32, 8.074, 6.364], [2.61, 7.685, 8.449], [4.846, 8.746, 6.121], [6.202, 2.205, 7.38], [6.778, 5.261, 6.581], [7.919, 9.453, 10.968], [9.443, 6.507, 6.736], [9.484, 1.727, 10.156], [7.468, 1.83, 12.026], [1.699, 2.822, 7.572], [9.465, 6.393, 8.367], [7.808, 2.2, 5.329], [3.41, 0.884, 15.628], [4.302, 8.48, 10.816], [3.26, 8.761, 5.897], [0.11, 6.562, 10.772], [5.09, 1.649, 5.064], [9.194, 1.832, 6.106], [2.935, 1.612, 9.659], [2.73, 8.852, 11.024], [9.324, 9.931, 8.259], [8.265, 5.468, 10.637], [3.969, 6.852, 8.763], [2.619, 8.9, 7.375], [6.53, 4.688, 8.081], [5.024, 0.559, 15.403], [6.173, 2.561, 11.401], [3.077, 2.262, 8.208], [6.088, 8.315, 7.027], [6.265, 6.781, 6.536], [9.19, 6.679, 9.976], [1.158, 5.391, 12.746], [3.602, 1.123, 5.55], [2.401, 2.687, 11.96], [8.343, 5.433, 6.237], [1.749, 6.509, 7.737], [9.153, 10.248, 11.797], [1.604, 7.862, 18.443], [5.746, 3.326, 8.458], [8.797, 0.84, 8.944], [5.122, 7.494, 9.764], [5.972, 8.356, 8.66], [3.092, 10.142, 5.047], [4.138, 3.494, 8.308], [1.225, 4.385, 18.197], [0.212, 7.898, 21.93], [0.261, 9.649, 23.884], [6.698, 9.608, 20.314], [1.627, 9.647, 22.409], [9.354, 9.729, 20.045], [3.747, 4.035, 18.829], [6.876, 2.641, 22.428], [0.047, 7.885, 19.739], [5.464, 0.896, 21.939], [7.867, 6.318, 18.126], [2.745, 0.699, 14.189], [9.467, 4.392, 23.52], [1.327, 9.636, 20.284], [8.319, 9.645, 23.95], [10.497, 4.287, 19.857], [8.184, 6.092, 16.24], [7.987, 4.39, 22.141], [9.194, 8.045, 18.198], [6.875, 6.142, 22.428], [3.062, 9.646, 23.944], [8.321, 6.145, 23.95], [1.626, 2.646, 22.407], [9.016, 0.643, 17.829], [5.282, 7.944, 19.814], [3.182, 10.14, 16.686], [9.384, 2.681, 19.711], [6.879, 9.643, 22.423], [9.687, 10.489, 15.129], [2.801, 6.861, 14.37], [5.505, 2.641, 23.9], [5.46, 4.39, 21.941], [1.625, 6.148, 22.409], [2.742, 7.898, 22.125], [9.386, 5.901, 19.45], [7.99, 7.893, 22.136], [9.466, 7.894, 23.519], [5.297, 9.439, 16.712], [6.577, 4.734, 18.04], [5.461, 7.886, 21.941], [8.32, 2.64, 23.953], [9.468, 0.894, 23.518], [5.506, 6.139, 23.9], [2.407, 2.614, 18.278], [0.21, 4.396, 21.928], [5.358, 0.801, 19.869], [4.708, 5.066, 14.698], [3.686, 1.217, 18.931], [0.263, 2.647, 23.885], [2.599, 5.97, 18.608], [4.143, 6.276, 19.841], [4.209, 4.395, 23.522], [5.505, 9.643, 23.891], [2.669, 9.74, 18.723], [6.146, 0.201, 18.13], [2.744, 0.895, 22.123], [6.202, 2.643, 20.222], [4.209, 7.894, 23.522], [6.666, 6.233, 20.259], [1.314, 6.102, 20.3], [10.405, 0.97, 19.763], [2.74, 4.399, 22.126], [0.262, 6.145, 23.886], [7.939, 9.58, 18.602], [0.215, 0.901, 21.928], [4.21, 0.894, 23.52], [3.398, 6.095, 16.802], [1.435, 2.63, 20.245], [7.992, 0.893, 22.133], [5.517, 4.523, 19.701], [3.063, 2.646, 23.936], [3.063, 6.148, 23.941], [7.844, 1.976, 15.542], [0.416, 3.831, 11.089], [6.799, 9.151, 12.024], [10.209, 7.734, 13.246], [2.556, 3.906, 14.108], [4.086, 6.552, 15.278], [1.237, 0.857, 18.266], [6.936, 4.285, 15.365], [6.16, 4.092, 11.903], [6.6, 7.971, 18.162], [8.492, 0.571, 16.114], [8.169, 7.784, 14.494], [4.937, 9.85, 13.244], [7.401, 9.651, 16.19], [0.722, 10.146, 13.411], [5.196, 8.033, 15.206], [4.182, 8.423, 18.099], [4.093, 9.607, 20.236], [2.967, 2.331, 16.285]]}, "structure_after_r2SCAN": {"cell_angstrom": [10.5, 10.5, 29.0], "elements": "O Si Si O O Si Si O O Si O O O O O O Si Si O O O O O Si O O O O O Si O O Si Si Si O O O O O Si O Si O O Si O Si O O O O O O Si Si Si O Si O Si O O O O O Si Si Si O O O O O O O Hf O O Hf Hf O Hf O Hf O O Hf O O O Hf O O Hf O Hf O O Hf O O O O Hf O O O Hf Hf O O O Hf O Hf O Hf O O O Hf O Hf O Hf O O O Hf O O Hf O O Hf O Hf O O O Hf O O O Sr O O Sr V O Sr O O V Sr Sr O Sr O O O O", "tags": "0111011010010010000011001111000001011000110100110100011000110100110110001221211212112121121222211112112222122112222121112112211212111221221121221111111111111111111", "positions_angstrom": [[3.617, 1.126, 7.18], [0.727, 6.909, 12.368], [9.02, 1.35, 11.744], [7.557, 0.141, 9.758], [2.63, 7.328, 5.354], [6.91, 5.609, 11.628], [3.248, 1.547, 11.289], [6.095, 4.151, 5.591], [7.255, 6.254, 13.006], [1.507, 3.139, 5.977], [9.418, 0.23, 5.808], [1.914, 8.468, 9.668], [2.141, 4.634, 5.738], [0.182, 6.115, 5.8], [6.278, 2.714, 9.814], [10.441, 2.784, 5.644], [6.279, 2.517, 5.781], [1.749, 6.162, 6.13], [7.219, 9.412, 6.659], [8.988, 1.961, 7.731], [2.776, 10.44, 11.487], [10.127, 1.99, 12.654], [2.459, 2.173, 5.08], [8.832, 9.543, 6.76], [5.853, 6.382, 10.611], [4.846, 1.688, 11.707], [8.514, 8.116, 10.211], [1.967, 8.071, 12.162], [9.32, 8.074, 6.364], [2.61, 7.685, 8.449], [4.846, 8.746, 6.121], [6.202, 2.205, 7.38], [6.778, 5.261, 6.581], [7.86, 9.448, 10.909], [9.443, 6.507, 6.736], [9.516, 1.683, 10.163], [7.5, 1.888, 12.006], [1.699, 2.822, 7.572], [9.465, 6.393, 8.367], [7.808, 2.2, 5.329], [3.616, 0.797, 15.561], [4.262, 8.459, 10.791], [3.26, 8.761, 5.897], [0.106, 6.555, 10.81], [5.09, 1.649, 5.064], [9.194, 1.832, 6.106], [2.929, 1.669, 9.683], [2.709, 8.877, 10.997], [9.324, 9.931, 8.259], [8.261, 5.465, 10.621], [3.969, 6.852, 8.763], [2.619, 8.9, 7.375], [6.53, 4.688, 8.081], [5.236, 0.463, 15.321], [6.186, 2.602, 11.408], [3.077, 2.262, 8.208], [6.088, 8.315, 7.027], [6.265, 6.781, 6.536], [9.194, 6.675, 9.983], [1.261, 5.458, 12.804], [3.602, 1.123, 5.55], [2.438, 2.674, 12.042], [8.343, 5.433, 6.237], [1.749, 6.509, 7.737], [9.064, 10.209, 11.803], [1.809, 7.871, 18.439], [5.746, 3.326, 8.458], [8.807, 0.841, 8.941], [5.119, 7.499, 9.761], [5.972, 8.356, 8.66], [3.092, 10.142, 5.047], [4.138, 3.494, 8.308], [1.438, 4.376, 18.162], [0.403, 7.893, 21.936], [0.452, 9.645, 23.891], [6.887, 9.604, 20.324], [1.818, 9.643, 22.416], [9.567, 9.711, 20.095], [3.965, 4.055, 18.697], [7.067, 2.636, 22.435], [0.278, 7.877, 19.763], [5.655, 0.891, 21.946], [8.074, 6.292, 18.26], [2.912, 0.455, 14.173], [9.658, 4.387, 23.527], [1.537, 9.642, 20.28], [8.51, 9.64, 23.957], [10.744, 4.267, 19.862], [8.396, 5.923, 16.394], [8.178, 4.386, 22.148], [9.402, 8.009, 18.251], [7.067, 6.137, 22.434], [3.253, 9.641, 23.951], [8.512, 6.14, 23.956], [1.818, 2.642, 22.414], [9.244, 0.646, 17.934], [5.474, 7.933, 19.826], [3.447, 10.127, 16.706], [9.608, 2.683, 19.732], [7.07, 9.638, 22.43], [10.199, 10.36, 15.415], [3.605, 6.771, 13.943], [5.697, 2.636, 23.907], [5.651, 4.386, 21.948], [1.816, 6.143, 22.416], [2.933, 7.893, 22.132], [9.604, 5.887, 19.544], [8.181, 7.888, 22.143], [9.657, 7.889, 23.526], [5.556, 9.465, 16.755], [6.805, 4.664, 18.165], [5.652, 7.882, 21.948], [8.511, 2.636, 23.96], [9.659, 0.89, 23.525], [5.697, 6.135, 23.907], [2.62, 2.595, 18.21], [0.401, 4.392, 21.935], [5.55, 0.797, 19.882], [5.129, 4.936, 15.021], [3.904, 1.245, 18.92], [0.454, 2.642, 23.892], [2.789, 5.976, 18.527], [4.324, 6.269, 19.778], [4.4, 4.39, 23.529], [5.696, 9.639, 23.898], [2.883, 9.734, 18.717], [6.378, 0.217, 18.138], [2.935, 0.891, 22.13], [6.363, 2.636, 20.236], [4.4, 7.889, 23.529], [6.839, 6.228, 20.267], [1.562, 6.09, 20.271], [10.624, 0.96, 19.772], [2.931, 4.395, 22.133], [0.453, 6.14, 23.893], [8.162, 9.555, 18.662], [0.406, 0.896, 21.935], [4.401, 0.889, 23.527], [3.372, 6.201, 16.583], [1.667, 2.632, 20.22], [8.184, 0.889, 22.14], [5.654, 4.51, 19.746], [3.254, 2.642, 23.943], [3.254, 6.143, 23.948], [8.326, 1.861, 15.5], [0.436, 3.806, 11.25], [6.65, 9.149, 11.843], [10.247, 7.746, 13.282], [2.89, 4.087, 14.052], [4.493, 6.482, 15.284], [1.454, 0.852, 18.252], [7.174, 3.944, 15.874], [6.164, 4.137, 11.914], [6.824, 7.96, 18.198], [8.882, 0.471, 16.196], [8.316, 7.588, 14.674], [4.865, 9.388, 13.309], [7.722, 9.618, 16.26], [0.759, 10.2, 13.366], [5.596, 7.926, 15.36], [4.406, 8.405, 18.095], [4.286, 9.609, 20.229], [3.184, 2.267, 16.184]]}, "run_times": ["melt and quench of 2 cells with the learned potential PET-MAD, 64 runs (163 atoms): 2,560 to 5,248 s each on 4 vCPUs (AMD EPYC, Intel Xeon).", "r²SCAN relaxation, 128 runs (163 atoms): 107 to 1,574 s each on 16 vCPUs (AMD EPYC, Intel Xeon).", "HSE06 single point, 4 runs (163 atoms): 439 to 1,027 s each on 16 vCPUs (AMD EPYC, Intel Xeon)."]}